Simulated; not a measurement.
{"formula": "Sc4Pd2Pt", "space_group": "R-3m", "property": "plasma frequency and Fermi velocity", "method": {"name": "r²SCAN", "program": "The DFT code and BoltzTraP2 26.3.1", "known_error": "In our tests on 28 metals, its plasma frequencies missed the measured ones by 13% in the median and were mostly too high, most of all in the magnets Fe and FeSn, at 1.7 and 2.6 times the measured."}, "notes": ["BoltzTraP2 interpolated the bands from 396 irreducible k-points. The sums over the Fermi surface are at 300 K, without spin–orbit coupling. The plasma frequency is Drude's, unscreened. All electrons are taken to have one mean free path λ, which isn't calculated. Correlations that make electrons heavier are left out."], "structure": {"cell": {"a": 4.601, "c": 22.52}, "sites": [["Sc", "6c", 0, 0, 0.1263], ["Sc", "6c", 0, 0, 0.3773], ["Pd", "6c", 0, 0, 0.2518], ["Pt", "3a", 0, 0, 0]], "relaxed_in": "r²SCAN", "starting_structure": "a calculated one from the Alexandria database"}, "values": {"plasma_frequency_eV": 3.42, "rms_fermi_velocity_1e5_m_per_s": 3.77, "resistivity_times_mean_free_path_1e-16_ohm_m2": 16.8, "lowest_plasma_frequency_eV": 3.28, "highest_plasma_frequency_eV": 3.49, "resistivity_times_mean_free_path_along_best_axis_1e-16_ohm_m2": 16.1, "resistivity_times_mean_free_path_along_worst_axis_1e-16_ohm_m2": 18.3}, "ground_state": {"method": "r²SCAN", "program": "dft", "energy_above_hull_meV_per_atom": 86, "magnetic_order": "none"}, "notes_on_the_results": {"notes": ["The plasma frequency is 3.49 eV in the ab plane and 3.28 along c, with a root mean square of 3.42. On their own k-mesh, these sums have 0.62 states per eV and atom at the Fermi level.", "The resistivity times λ is 16.1 × 10⁻¹⁶ Ω m² in the ab plane and 18.3 along c, with a harmonic mean of 16.8."]}, "run_times": {"this_property": ["r²SCAN single point with band energies, 2 runs (7 atoms, 392 k-points): 26 s (bands at 58 k-points) and 43 s (bands at 144 k-points) on 4 vCPUs (Intel Xeon).", "r²SCAN single point with band energies, 3 runs (7 atoms, 392 k-points): from 7 s (bands at 396 k-points) to 10 s (bands at 320 k-points) on 16 vCPUs (AMD EPYC), summing to 26 s.", "BoltzTraP2, band interpolation and Boltzmann transport, 3 runs (7 atoms, 4 bands): from 3 s (58 irreducible k-points) to 4 s (396 irreducible k-points) on 4 vCPUs (Intel Xeon), summing to 10 s.", "Together these used 12 vCPU-minutes."]}}